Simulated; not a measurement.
{"property": "how strain changes a hop's barrier", "host": "rock-salt TiN", "formula": "TiN", "defect": "Zn on a site of Ti paired with a vacancy of Ti", "symbol": "Zn_Ti–v_Ti", "method": "Plane-wave PAW DFT, in a supercell of 128 sites with 4×4×4 k-points, Methfessel–Paxton smearing of 0.2 eV and the defect's own symmetry, at 0 K and without vibrations, dispersion or spin–orbit coupling. The starts are the lowest form and the highest saddle of the lowest path for long-range travel that a search with elastic bands had found in r²SCAN, without strain and with an older build. That path keeps the vacancy within 4.3 Å of the guest. PBEsol relaxed the atoms to 0.005 eV/Å without strain, and to 0.01 at each strain of the series. The saddle, to twice those forces, came from a minimum-mode search on 2×2×2 k-points that tested its curvature and order once but not its ends, and was mostly followed by relaxations across that mode and our own Newton steps along it. r²SCAN and RPBE each moved the atoms again, without strain. Each method has its own lattice and elastic constants, and its cutoff's middle is 510 eV in PBEsol, 570 eV in r²SCAN and 510 eV in RPBE. Each relaxed cell was searched for lower electronic states of that symmetry. A strained one starts from the unstrained structure and magnetic order, so another form may come lower under strain. Dipoles come from the stress less the perfect supercell's, averaged over the defect's own symmetry.", "known_error": "This kind missed its check against measurements. The main methods missed five measured migration volumes, all small and four of them in metals, by 93% of their mean size on average, and one in its sign. PBEsol came within 15% on average of ten activation volumes of diffusion in Cu, Ag, Au and Al, but those are mostly the vacancy's formation. Five interstitials' anisotropies at rest in bcc metals came within 4% on average, though four were measured only as one range. No compound or saddle's anisotropy was checked. The k-mesh suits the barrier and the migration volume, in which its error mostly cancels, but is coarse for each state's own relaxation volume and dipole. ", "definitions": "Strain and stress are positive in tension. The conventional cell's a lies along x and its b in the plane of x and y, and tensors are listed as xx, yy, zz, yz, xz and xy. The elastic dipole is minus the formation energy's slope in the strain, with the atoms' chemical potentials fixed. The relaxation volume is that energy's slope in the pressure, where 1 Å³ is 6.24 meV/GPa. It's the crystal's change of volume at a fixed number of sites. An atom's listed neighbours are only its nearest, and may leave out bonds that are over about a tenth longer. So these volumes and the series leave out the new site that a vacancy's atom may take elsewhere, which its formation volume and enthalpy would include. The barrier is the saddle's energy over the lowest form's, which needn't lie beside it, and leaves out the defect's formation. The migration dipole is the saddle's less the mean over the lowest form's orientations, and a positive migration volume means that pressure raises the barrier. Under biaxial strain the crystal is a film on the named plane with a free face, and under uniaxial stress a bar along the named direction with free sides, both by linear elasticity. Slopes are for the printed orientation under each equivalent plane or direction. The series takes at each sign the one that lowers the energy most, as if the defect could turn, and does so for the form and the saddle separately, so it gives the easiest copy of this hop, which needn't be enough for long-range travel. The barrier's slopes hold only while a strain splits the lowest form's orientations by less than kT.", "notes": ["Another form lay within 0.15 eV of the lowest, and could fall below it under strain.", "The series changes the barrier by more than the margin at which the search met another path's top. No such rival was strained, so at the larger strains this needn't be the barrier to travel."], "host_crystal": {"space_group": "Fm-3m", "a_b_c_Å": {"PBEsol": [4.204, 4.204, 4.204], "r²SCAN": [4.232, 4.232, 4.232], "RPBE": [4.274, 4.274, 4.274]}, "volume_per_atom_Å3": {"PBEsol": 9.29, "r²SCAN": 9.47, "RPBE": 9.76}, "bulk_modulus_GPa": {"PBEsol": 301, "r²SCAN": 296, "RPBE": 262}, "elastic_constants_in_PBEsol_GPa": {"C11": 644, "C12": 129, "C44": 173}}, "lowest_form": {"structure_in_PBEsol": {"point_group_within_0.04_Å": "4mm", "in_words": "One Zn has 6 N at 2.08 to 2.15 Å, and lies on a site of Ti, which in the perfect crystal has 6 neighbours at a mean 2.10 Å. A site of Ti, which in the perfect crystal has 6 neighbours at a mean 2.10 Å, is empty, with 6 N at 2.11 to 2.15 Å from its middle.", "nearest_atoms_Å": ["Zn 0.00 0.00 -2.09", "N 0.00 0.00 -0.02", "N 2.15 0.00 -2.11", "N 0.00 -2.15 -2.11", "N 0.00 0.00 -4.24", "N 0.00 2.15 -2.11", "N -2.15 0.00 -2.11", "N -2.15 0.00 2.09", "N 0.00 2.15 2.09", "N 0.00 -2.15 2.09", "N 0.00 0.00 4.24", "N 2.15 0.00 2.09"]}, "Bader_charges_and_volumes_in_PBEsol": "Zn +1.11 e and 8.2 Å³; the perfect host's N -1.73 e and 10.8 Å³; the perfect host's Ti +1.73 e and 7.8 Å³", "elastic_dipole_eV": {"PBEsol": [-3.1, -3.1, -6.2, 0.0, 0.0, 0.0], "r²SCAN": [-3.4, -3.4, -6.6, 0.0, 0.0, 0.0], "RPBE": [-2.3, -2.3, -5.1, 0.0, 0.0, 0.0]}, "relaxation_volume_Å3": {"PBEsol": -2.2, "r²SCAN": -2.4, "RPBE": -2.0}}, "saddle": {"structure_in_PBEsol": {"point_group_within_0.04_Å": "m", "in_words": "One Zn has 3 N at 1.97 to 2.03 Å, and lies 0.33 Å from a site of Ti, which in the perfect crystal has 6 neighbours at a mean 2.10 Å. One Ti lies between the sites, with 2 N at 1.83 to 1.86 Å and 2 N at 2.05 Å. A site of Ti, which in the perfect crystal has 6 neighbours at a mean 2.10 Å, is empty, with 6 N at 2.05 to 2.32 Å from its middle. A second has the same distances. The host's other largest moves are N by 0.32 Å.", "nearest_atoms_Å": ["Zn -0.89 -1.63 0.89", "Ti 0.27 0.19 -0.27", "N -0.94 0.86 0.94", "N 1.52 0.74 -1.52", "N -0.74 -3.58 0.74", "N -0.75 -1.38 2.91", "N -2.91 -1.38 0.75", "N 1.31 -1.32 0.65", "N -0.65 -1.32 -1.31", "N 1.35 2.83 0.73", "N -0.73 2.83 -1.35", "N 3.51 0.72 0.73", "N -0.73 0.72 -3.51", "N 1.35 0.72 2.89", "N -2.89 0.72 -1.35"]}, "Bader_charges_and_volumes_in_PBEsol": "Zn +1.02 e and 8.4 Å³; Ti +1.80 e and 8.5 Å³", "elastic_dipole_eV": {"PBEsol": [9.7, 4.9, 9.7, 1.3, -9.2, -1.3], "r²SCAN": [9.2, 5.8, 9.2, 1.1, -9.2, -1.1], "RPBE": [9.6, 7.1, 9.6, 1.2, -8.4, -1.2]}, "relaxation_volume_Å3": {"PBEsol": 4.3, "r²SCAN": 4.3, "RPBE": 5.4}}, "hop": {"largest_moves_between_its_ends": "Ti by (2.0, 0.0, 2.0) Å", "barrier_eV": {"PBEsol": 3.64, "r²SCAN": 3.55, "RPBE": 3.21}, "migration_dipole_eV": {"PBEsol": [13.8, 9.0, 13.8, 1.3, -9.2, -1.3], "r²SCAN": [13.6, 10.3, 13.6, 1.1, -9.2, -1.1], "RPBE": [12.9, 10.4, 12.9, 1.2, -8.4, -1.2]}, "migration_volume_Å3": {"PBEsol": 6.5, "r²SCAN": 6.7, "RPBE": 7.4}, "slopes_of_the_barrier": {"meV_per_%_of_biaxial_strain": {"(0 0 1), (1 0 0)": {"PBEsol": -172, "r²SCAN": -179, "RPBE": -174}, "(0 1 0)": {"PBEsol": -240, "r²SCAN": -227, "RPBE": -210}}, "meV_per_%_of_strain_under_uniaxial_stress": {"[1 0 0], [0 0 1]": {"PBEsol": -100, "r²SCAN": -93, "RPBE": -86}, "[0 1 0]": {"PBEsol": -43, "r²SCAN": -54, "RPBE": -56}}}, "classical_rates_with_an_assumed_prefactor_of_1e13_per_s": {"at_400_°C": {"log10_of_hops_per_s": {"PBEsol": -14.2, "r²SCAN": -13.6, "RPBE": -11.0}, "factor_at_1_GPa_of_pressure": {"PBEsol": 0.5, "r²SCAN": 0.48, "RPBE": 0.45}, "range_of_the_methods_in_decades": 3.2}}}, "agreement_of_the_methods": "Each of the defect's volumes and slopes has 3 methods. Of the 7 that aren't close to zero, they agree on every sign, and their range is a median 14% of the largest size.", "series_in_PBEsol": {"hydrostatic_pressure": {"volume_change_%": [-1.5, 0.0, 1.5], "pressure_GPa": [4.67, 0.0, -4.36], "lowest_form": {"mean_distance_from_Zn_to_its_6_nearest_N_Å": [2.124, 2.136, 2.147], "mean_distance_from_an_empty_site_of_Ti_to_its_neighbours_Å": [2.129, 2.145, 2.162]}, "saddle": {"mean_distance_from_Zn_to_its_3_nearest_N_Å": [2.005, 2.011, 2.018], "mean_distance_from_an_empty_site_of_Ti_to_its_neighbours_less_any_that_has_left_its_site_Å": [2.16, 2.174, 2.189]}, "barrier_eV": [3.82, 3.638, 3.454]}, "biaxial_strain_on_(0 0 1)_unless_another_is_named": {"strain_%": [-2.0, -1.0, 0.0, 1.0, 2.0], "stress_GPa": [-16.43, -7.69, 0.0, 6.76, 12.67], "volume_change_per_unit_strain": 1.6, "lowest_form": {"plane": ["(0 1 0)", "(0 1 0)", null, "(0 0 1)", "(0 0 1)"], "mean_distance_from_Zn_to_its_6_nearest_N_Å": [2.114, 2.124, 2.136, 2.15, 2.165], "mean_distance_from_an_empty_site_of_Ti_to_its_neighbours_Å": [2.112, 2.129, 2.145, 2.165, 2.185]}, "saddle": {"plane": ["(0 0 1)", "(0 0 1)", null, "(0 1 0)", "(0 1 0)"], "mean_distance_from_Zn_to_its_3_nearest_N_Å": [2.005, 2.008, 2.011, 2.024, 2.036], "mean_distance_from_an_empty_site_of_Ti_to_its_neighbours_less_any_that_has_left_its_site_Å": [2.144, 2.159, 2.174, 2.19, 2.207]}, "barrier_eV": [3.889, 3.795, 3.638, 3.418, 3.184]}, "uniaxial_stress_along_[1 0 0]_unless_another_is_named": {"strain_%": [-1.0, 0.0, 1.0], "stress_GPa": [-6.35, 0.0, 5.67], "volume_change_per_unit_strain": 0.67, "lowest_form": {"direction": ["[0 0 1]", null, "[1 0 0]"], "mean_distance_from_Zn_to_its_6_nearest_N_Å": [2.132, 2.136, 2.142], "mean_distance_from_an_empty_site_of_Ti_to_its_neighbours_Å": [2.14, 2.145, 2.154]}, "saddle": {"direction": ["[0 1 0]", null, "[1 0 0]"], "mean_distance_from_Zn_to_its_3_nearest_N_Å": [2.015, 2.011, 2.016], "mean_distance_from_an_empty_site_of_Ti_to_its_neighbours_less_any_that_has_left_its_site_Å": [2.168, 2.174, 2.181]}, "barrier_eV": [3.685, 3.638, 3.538]}}, "run_times": ["PBEsol relaxation and search for lower states of the perfect supercell, in the DFT code (128 atoms): 54 s on 32 vCPUs (AMD EPYC).", "PBEsol relaxation and search for lower states, in the DFT code (127 atoms): 518 s on 32 vCPUs (AMD EPYC 9755).", "PBEsol relaxations and searches for lower states under strain of the perfect supercell, in the DFT code, 6 runs (128 atoms): 111 to 701 s each on 32 vCPUs (AMD EPYC).", "PBEsol relaxations and searches for lower states under strain, in the DFT code, 3 runs (127 atoms): 578 to 1,682 s each on 32 vCPUs (AMD EPYC, Intel Xeon).", "PBEsol saddle search, in the DFT code (127 atoms): 339 s on 32 vCPUs (AMD EPYC).", "PBEsol saddle search and search for lower states, in the DFT code (127 atoms): 1,516 s on 32 vCPUs (Intel Xeon).", "PBEsol saddle searches and searches for lower states under strain, in the DFT code, 3 runs (127 atoms): 1,250 to 3,521 s each on 32 vCPUs (AMD EPYC, Intel Xeon).", "r²SCAN relaxation and search for lower states of the perfect supercell, in the DFT code (128 atoms): 100 s on 32 vCPUs (AMD EPYC).", "r²SCAN relaxation and search for lower states, in the DFT code (127 atoms): 666 s on 32 vCPUs (Intel Xeon).", "r²SCAN saddle search and search for lower states, in the DFT code (127 atoms): 802 s on 32 vCPUs (AMD EPYC).", "RPBE relaxation and search for lower states of the perfect supercell, in the DFT code (128 atoms): 62 s on 32 vCPUs (AMD EPYC).", "RPBE relaxation and search for lower states, in the DFT code (127 atoms): 1,363 s on 32 vCPUs (Intel Xeon).", "RPBE saddle search and search for lower states, in the DFT code (127 atoms): 1,322 s on 32 vCPUs (Intel Xeon)."]}